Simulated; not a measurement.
{"formula": "RbTlHgCl6", "space_group": "P312", "property": "refractive index and optical absorption", "method": {"name": "r²SCAN+rVV10 by independent particles, moved to HSE06's gap, without excitons, local fields, phonons or spin–orbit coupling", "program": "dft", "known_error": "In our tests on 54 crystals with direct gaps over 1.2 eV, it missed the refractive index measured below the gap by 3% on average, while Abbe numbers were about a quarter too high, and absorption near the edge was often only half the measured."}, "notes": ["If p, d or f levels of Tl and Hg form a band edge, spin–orbit coupling mixes them, which can brighten a weak or forbidden transition, though not one that parity forbids, and can shrink the spread between polarisations.", "The onsets share the error of HSE06's gap. In our tests on 150 semiconductors to which it gave 1 to 4 eV, HSE06 missed the measured gap by 0.3 eV on average, and was up to about 1 eV too narrow in ionic ones.", "The remaining notes are on the crystal's structure and ground state.", "The gap of a halide in r²SCAN+rVV10 is typically 25 to 35% too narrow, by our tests."], "caution": "Some of these results are doubtful; see the notes after them.", "values": {"refractive_index_at_long_wavelengths": 1.8, "electronic_permittivity": 3.26, "refractive_index_at_589_nm": 1.86, "refractive_index_at_589_nm_by_polarisation": {"across c": 1.86, "along c": 1.84}, "birefringence_at_long_wavelengths": 0.015, "birefringence_at_589_nm": 0.018, "abbe_number": 21, "onset_of_direct_absorption_at_1_per_μm_eV": 3.67, "onset_above_band_gap_eV": 0.4, "onset_of_direct_absorption_at_10_per_μm_eV": 4.19, "direct_absorption_at_589_nm_per_μm": 0, "efficiency_of_an_ideal_solar_cell_0.5_μm_thick_by_direct_absorption_percent": 0.7}, "structure": {"cell": {"a": 6.834, "c": 7.016}, "sites": [["Rb", "1a", 0, 0, 0], ["Tl", "1d", "1/3", "2/3", 0.5], ["Hg", "1f", "2/3", "1/3", 0.5], ["Cl", "6l", 0.0076, 0.3773, 0.2826]], "relaxed_in": "r²SCAN+rVV10", "starting_structure": "a calculated one from the Alexandria database"}, "ground_state": {"method": "r²SCAN+rVV10", "program": "dft", "energy_above_hull_meV_per_atom": 31, "magnetic_order": "none"}, "notes_on_the_results": {"notes": ["Every transition is moved up by 0.82 eV, which makes the least direct gap 3.33 eV, as in HSE06. The band gap in HSE06 is 3.27 eV, and without phonons nothing is absorbed between the two.", "The transition across r²SCAN+rVV10's least direct gap, at Γ, is weak: its Kane energy 2|p|²/m is 0.04 eV, as a mean over polarisations (0.05 across c and 0.00 along c). That is summed over the 2 transitions within about 0.03 eV of the lowest. The first transition at that point whose mean Kane energy is 1 eV or more lies 0.74 eV higher.", "Direct absorption that is under 1 per μm, but can still matter in a thick piece, begins at the least direct gap of 3.33 eV.", "Some polarisation reaches 1 per μm at 3.64 eV, but from 3.73 to 3.90 eV none does, and only at 4.06 eV do they all. By axis, it is first reached at 3.64 eV across c and 4.06 eV along c. In between, the strongest absorption falls back to 0.75 per μm, at 3.76 eV.", "Up to 10 eV, the mean ε₂, smoothed by 0.1 eV, has 6 peaks, of which the lowest in energy and the most prominent are 1.5 at 4.3 eV, 5.2 at 6.0 eV, 3.9 at 8.6 eV and 4.1 at 9.1 eV.", "A weaker band lies below the main absorption, and the onset at 1 per μm may be either's."]}, "run_times": {"this_property": ["HSE06 single point with band energies (9 atoms, 4×4×4 k-mesh, bands at 4 k-points): 44 s on 16 vCPUs (Intel Xeon).", "r²SCAN+rVV10 single point with independent-particle optics (9 atoms, 4×4×4 k-mesh, 92 bands, k·p interpolation between the k-points): 33 s on 4 vCPUs (Intel Xeon).", "r²SCAN+rVV10 single point with independent-particle optics (9 atoms, 4×4×4 k-mesh, 1 k-point for the optics, 21 empty bands): 24 s on 4 vCPUs (Intel Xeon).", "Together these used 16 vCPU-minutes."]}}